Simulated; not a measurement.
{"formula": "LiCoPO4", "space_group": "C2/c", "property": "refractive index and optical absorption", "method": {"name": "r²SCAN+U by independent particles, moved to HSE06's gap, without excitons, local fields, phonons or spin–orbit coupling", "program": "dft", "known_error": "We have no test on magnets, and in our tests on 54 other crystals with direct gaps over 1.2 eV, it missed the refractive index measured below the gap by 3% on average."}, "notes": ["In a magnet one shift for all transitions is crude, and those within an ion's own shell, which colour many such crystals, are missing.", "The onsets share the error of HSE06's gap. In our tests on 44 magnetic insulators of 3d metals, HSE06 missed the measured gap, mostly an edge of absorption, by 0.7 eV on average, and was usually too wide.", "The remaining notes are on the crystal's structure and ground state.", "In our tests on oxides, the gap in r²SCAN with a U missed measured ones by 0.5 eV on average, and was about as often too wide as too narrow.", "r²SCAN+U can choose the wrong magnetic order, or give one to a crystal that really has none.", "With a U, an order of the d orbitals can distort a crystal far more than it really does."], "values": {"refractive_index_at_long_wavelengths": 1.72, "electronic_permittivity": 2.97, "refractive_index_at_589_nm": 1.74, "refractive_index_at_589_nm_by_polarisation": {"at 43° from c": 1.72, "at 44° from a": 1.73, "along b": 1.76}, "birefringence_at_long_wavelengths": 0.035, "birefringence_at_589_nm": 0.039, "abbe_number": 59, "onset_of_direct_absorption_at_1_per_μm_eV": 4.93, "onset_above_band_gap_eV": 0.33, "onset_of_direct_absorption_at_10_per_μm_eV": 5.98, "direct_absorption_at_589_nm_per_μm": 0, "efficiency_of_an_ideal_solar_cell_0.5_μm_thick_by_direct_absorption_percent": 0.0}, "structure": {"cell": {"a": 5.447, "b": 8.168, "c": 6.18, "beta": 90.32}, "sites": [["Li", "4e", 0, 0.3293, 0.25], ["Co", "4a", 0, 0, 0], ["P", "4e", 0, 0.6483, 0.25], ["O", "8f", 0, 0.2469, 0.5459], ["O", "8f", 0.228, 0.4681, 0.7507]], "relaxed_in": "r²SCAN+U (U = 2.3 eV on Co)", "starting_structure": "a calculated one from the Materials Cloud three-dimensional crystals database, as copied in the data set Massive Atomic Diversity"}, "ground_state": {"method": "r²SCAN+U", "program": "dft", "energy_above_hull_meV_per_atom": 0, "magnetic_order": "antiferromagnetic"}, "notes_on_the_results": {"notes": ["Every transition is moved up by 1.17 eV, which makes the least direct gap 4.61 eV, as in HSE06. That is also its band gap.", "The transition across r²SCAN+U's least direct gap is forbidden or nearly so: its Kane energy 2|p|²/m is under 0.01 eV. No transition at that point up to 3.0 eV higher has a mean Kane energy of 1 eV.", "Direct absorption that is under 1 per μm, but can still matter in a thick piece, begins at the least direct gap of 4.61 eV.", "Some polarisation reaches 1 per μm at 4.91 eV, and each has done so by 5.09 eV. But they don't all reach it at once until 5.88 eV.", "Up to 12 eV, the mean ε₂, smoothed, has peaks of 0.95 at 6.4 eV and 0.94 at 7.8 eV.", "The remaining notes are on the crystal's structure and ground state.", "The crystal's structure is within 0.1 Å of space group Cmcm.", "The crystal's relaxation began in space group Cmcm with 14 atoms in the primitive cell, and didn't keep that symmetry."]}, "run_times": {"this_property": ["HSE06 single point with band energies (28 atoms, 24 k-points, bands at 4 k-points, spin-polarised): 68 s on 16 vCPUs (Intel Xeon).", "r²SCAN+U single point with independent-particle optics, 2 runs (28 atoms, 144 k-points, spin-polarised): 46 s (1 k-point for the optics, 60 empty bands) and 14 min (88 empty bands) on 16 vCPUs (AMD EPYC).", "Together these used 4.2 vCPU-hours."]}}